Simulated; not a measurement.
{"formula": "V3Ge", "space_group": "Pm-3n", "property": "the elastic constants, and the bulk, shear and Young's moduli", "method": {"name": "small strains, starting from the crystal as relaxed in optB88-vdW", "program": "VASP 6.6.1", "run_in": "optB88-vdW", "as_run": ["VASP strained the relaxed crystal, in optB88-vdW."], "in_general": "The cell is strained slightly along each independent direction, its atoms are relaxed, and the elastic constants are read from the stresses, in the ground state's own method and magnetic order. The moduli are Hill's means for a dense polycrystal at 0 K. They say how a perfect crystal gives at first, and nothing of when it yields or breaks. Our DFT code, VASP or ABINIT gives the forces and stresses, and our own scripts fit the constants to them. Outside our DFT code they also relax the atoms, and they correct VASP's stress for its cutoff."}, "notes": ["VASP strained the relaxed crystal, in optB88-vdW."], "structure": {"cell": {"a": 4.751}, "sites": [["V", "6c", 0.25, 0, 0.5], ["Ge", "2a", 0, 0, 0]], "relaxed_in": "optB88-vdW", "starting_structure": "a measured one from the Crystallography Open Database"}, "values": {"bulk_modulus_in_GPa": 186, "shear_modulus_in_GPa": 40, "Young's_modulus_in_GPa": 112}, "notes_on_the_results": {"notes": ["Elastic constants in GPa (atoms relaxed under strains of about 2%): C₁₁ = 236, C₁₂ = 162, C₄₄ = 42.1.", "A polycrystal, by Hill's mean: bulk modulus 186 GPa, shear modulus 39.9 GPa, Young's modulus 112 GPa, Poisson's ratio 0.40."]}, "run_times": {"this_calculation": ["The learned potential PET-OMat, finite-difference Hessian to precondition DFT's relaxation, 2 runs (8 atoms): 8 s each on 4 vCPUs (AMD EPYC).", "VASP, optB88-vdW relaxation in a fixed cell for the elastic constants, 2 runs (8 atoms, 14×14×14 k-mesh): 22 min (3 steps) and 38 min (5 steps) on 16 vCPUs.", "Together these used 16 vCPU-hours."]}}